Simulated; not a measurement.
{"material": "VFe on Ge(110)", "family": "metallic compounds on silicon and germanium", "design": {"semiconductor": "Ge", "face": "(110)", "contact": "VFe"}, "method": "Our DFT code. The contact is strained by up to 7% to fit the semiconductor's face, in up to eight orientations. For each, the learned potential PET-MAD searches where the two crystals end and how their outer atoms lie. Cells are ranked by its interface energy plus its energy for straining 1 nm of the contact. The lowest four, of those within 0.4 J/m² of the lowest, are relaxed in r²SCAN with PAW at 480 eV. Each alternates semiconductor and contact, with no vacuum and two interfaces, which are searched separately. Unless the face is polar, its barrier is the mean of the two. The electrostatic potential in the semiconductor's middle places the bulk's HSE06 band edges against r²SCAN's Fermi level, and the result is the mean over the cells. A cell's k-mesh is shifted to leave out the zone's centre and its other high-symmetry points, so that r²SCAN's narrow gap holds the Fermi level back less. VASP supplied the edges' small steps from the k-mesh to the true extrema, and the valence edge's rise by spin–orbit coupling.", "check_against_measurements": {"summary": "This method failed its comparison with measurements on such contacts. Against published barriers of 12 compound contacts on Si and Ge, half of them sputtered nitrides and most with one reading, it was 0.30 eV off (root mean square). The difference between two contacts was 0.36 eV off, which is worse than the 0.26 eV of predicting none, and had the right sign in only 7 of 18 pairs that differ by 0.2 eV or more. Three of the nitrides, including the worst miss, had an amorphous layer at the interface, which the calculation lacks, but it fails without them too. SiGe and interface energies are unchecked. So these values are this method's, and aren't known to be a real contact's.", "properties": {}}, "known_limit": "In the comparison with measurements, six of the seven contacts on Ge whose electron barriers were calculated under 0.35 eV measure 0.49 to 0.60 eV. So a low calculated electron barrier on Ge, or a high one for holes, is probably not a real contact's.", "no_result": "3 of its 3 cells gave no result, as their electrons didn't reach self-consistency, their distances or energies were impossible, or their runs were lost.", "run_times": ["structure search with the learned potential PET-MAD, 3 runs (109 to 174 atoms): 593 to 875 s each on 16 vCPUs (AMD EPYC)."]}